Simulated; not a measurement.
{"formula": "BaCaBe2(BO3)2F2", "space_group": "P-3c1", "property": "Bader charges", "method": {"name": "r²SCAN, with Bader's analysis of the density", "program": "our DFT code", "known_error": "In our tests on over 100 crystals, our DFT code's and VASP's mean charges of an element differed by 0.01 e in the median, and by about 0.3 e at most, in perchlorates, where our DFT code's match a calculation with all the electrons."}, "notes": ["A Bader charge is not an oxidation state: in a salt it's usually smaller, and in an alloy it also counts how the atoms share the space.", "Our own script averages the atoms' charges, and gives any maximum of the density on a bond between two like atoms of a non-metal or metalloid to those atoms.", "The remaining notes are on the crystal's structure and ground state.", "The gap in r²SCAN is typically 20 to 30% too narrow, by our tests."], "values": {"mean_charges_e": {"Ba": 1.71, "Ca": 1.64, "Be": 1.77, "B": 2.42, "O": -1.66, "F": -0.89}, "mean_basin_volumes_Å3": {"Ba": 22.4, "Ca": 11.6, "Be": 1.3, "B": 1.5, "O": 14.6, "F": 12.7}}, "structure": {"cell": {"a": 4.69, "c": 16.041}, "sites": [["Ba", "2a", 0, 0, 0.25], ["Ca", "2b", 0, 0, 0], ["Be", "4d", "1/3", "2/3", 0.1226], ["B", "4d", "1/3", "2/3", 0.4024], ["O", "12g", 0.024, 0.3922, 0.4038], ["F", "4d", "1/3", "2/3", 0.2231]], "relaxed_in": "r²SCAN", "starting_structure": "a calculated one from the Open Quantum Materials Database"}, "ground_state": {"method": "r²SCAN", "program": "our DFT code", "energy_above_hull_meV_per_atom": 0, "magnetic_order": "none"}, "run_times": {"this_property": ["Our DFT code, r²SCAN single point with Bader charges (28 atoms, 144 k-points): 20 s on 4 vCPUs (AMD EPYC)."]}}